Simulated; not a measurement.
{"formula": "CeRh2O5", "space_group": "Pnma", "property": "orbital make-up of the electronic states", "method": {"name": "r²SCAN, with Löwdin's projections of the states", "program": "our DFT code", "known_error": "In our tests on 61 crystals, our DFT code and VASP agreed within 0.05 eV on a centre and 1 point on a share nine times in ten, but another choice of orbitals often changes a share by 10 to 60% of itself, and typically moves a centre by 0.1 eV, or by 0.3 for an early metal's d and 0.7 for a metal's p."}, "notes": ["Our DFT code projects the states on free atoms' orbitals, made orthogonal by Löwdin's method, and our own script averages over energy, so counts and shares are approximate.", "A shell's centre is the mean energy of the middle 80% of its filled states, over all its element's atoms, and its marks are the means around their 10% and 90% points. Its count includes its share of the bonds, so a formally empty shell has one too.", "What a shell has below the lowest energy that is counted, as in the 2s bands of N, O and F, is left out, so its count can be short.", "Energies are from the valence-band top, and states are counted down to −12 eV. A shell may have gaps between its marks, so its centre is a mean and needn't be a level. Weight in a distant band can pull a mark far out, and the centre too.", "The shares of the highest filled and the lowest empty state are means over any states that are degenerate with them. Those within 0.3 eV can differ, since a flatter band nearby can outweigh that state.", "The rest of the states lies in shells that aren't named, such as most elements' outer s, or in no orbital, as between the atoms. Most metals' empty p shells aren't projected on, so their neighbours' counts and shares take in part of that weight.", "The d shell of Ce is wide enough to take in part of the neighbours' states, so its weight in the filled states can be too high.", "These states are calculated without spin–orbit coupling, which would split Ce 4f."], "caution": "The crystal's structure or ground state is in some doubt; see the notes after the results.", "structure": {"cell": {"a": 7.203, "b": 9.83, "c": 5.133}, "sites": [["Ce", "4c", 0.2367, 0.25, 0.2021], ["Rh", "8d", 0.0827, 0.5588, 0.2499], ["O", "4c", 0.3777, 0.25, 0.5829], ["O", "8d", 0.0167, 0.122, 0.4052], ["O", "8d", 0.1663, 0.0554, 0.9336]], "relaxed_in": "r²SCAN", "starting_structure": "a calculated one from the Materials Project"}, "values": {"filled_shells": {"Ce 5d": {"electrons_per_atom": 1.3, "centre_eV": -4.76, "lower_mark_eV": -6.8, "upper_mark_eV": -1.4}, "Ce 4f": {"electrons_per_atom": 0.9, "centre_eV": -2.04, "lower_mark_eV": -5.0, "upper_mark_eV": -0.2}, "Rh 4d": {"electrons_per_atom": 7.2, "centre_eV": -2.68, "lower_mark_eV": -6.5, "upper_mark_eV": -0.5}, "O 2p": {"electrons_per_atom": 4.8, "centre_eV": -4.37, "lower_mark_eV": -6.6, "upper_mark_eV": -1.5}}, "shares_within_0.3_eV_of_the_valence_band_top_percent": {"Rh 4d": 57, "O 2p": 31, "Ce 4f": 9, "Ce 5d": 1, "the rest": 2}, "shares_within_0.3_eV_of_the_conduction_band_bottom_percent": {"Ce 4f": 92, "Rh 4d": 3, "O 2p": 3, "Ce 5d": 1, "the rest": 1}, "shares_of_the_highest_filled_state_percent": {"Rh 4d": 55, "O 2p": 32, "Ce 4f": 10, "Ce 5d": 1, "the rest": 2}, "shares_of_the_lowest_empty_state_percent": {"Ce 4f": 97, "O 2p": 1, "Rh 4d": 1, "Ce 5d": 1}}, "ground_state": {"method": "r²SCAN", "program": "our DFT code", "energy_above_hull_meV_per_atom": 0, "magnetic_order": "none"}, "notes_on_the_results": {"notes": ["The remaining notes are on the crystal's structure and ground state.", "In our tests on compounds of Rh, Ir, Pd, Pt or Au with oxygen or a halogen, so narrow a gap in r²SCAN was typically 45 to 65% narrower than HSE06's, which may itself be too wide."]}, "run_times": {"this_property": ["Our DFT code, r²SCAN single point with density of states (32 atoms, 72 k-points, 528-point k-mesh for the density of states): 70 s on 16 vCPUs (AMD EPYC)."]}}